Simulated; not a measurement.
{"formula": "PaO2I", "space_group": "Cmcm", "property": "relaxed structure and formation energy", "method": {"name": "r²SCAN+rVV10", "program": "dft", "known_error": "On compounds of Pa to Cm in our tests, with or without rVV10, it missed over 50 measured formation enthalpies by 0.07 to 0.08 eV per atom and 147 volumes by 2.2% on average. Its competing phases and elements may have used any of our builds. Put on one zero, their energies agreed within 0.13 meV per atom in nine of ten, but about one magnetic run in fifty ended in another state."}, "notes": ["The values with spin–orbit coupling rest on a further run, with no atom moved. All the others leave it out. With Pa to Cm we haven't tested the coupling's effect on the formation energy against measurement, and it can differ much between functionals and between programs.", "The hull is built from a list of measured and predicted phases of these elements, in the same method. Most of those were relaxed by a learned potential and then loosely by DFT, which in a few left the potential's cell as it was.", "In our tests the cohesive energies of Th to Cm missed by up to 1 eV per atom.", "A label such as O1 counts that element's sites, in the structure's order.", "The formation energy is relative to tetragonal Pa, O₂ molecules and solid I₂.", "Our list of phases has no other structure of this formula, so none was compared.", "Few compounds of Pa have been made, so a missing competing phase is likelier than usual.", "Protactinium has no stable isotope, so this crystal is radioactive.", "Where empty 5f levels set the gap, that in r²SCAN+rVV10 can be far narrower than a hybrid functional's, and we haven't tested it against measurement.", "With spin–orbit coupling a gap in r²SCAN+rVV10 is usually too narrow, so it needn't be nearer the real one than the gap without."], "structure": {"cell": {"a": 4.172, "b": 22.058, "c": 4.097}, "sites": [["Pa", "4c", 0, 0.0707, 0.25], ["O", "4c", 0, 0.5712, 0.25], ["O", "4c", 0, 0.9666, 0.25], ["I", "4c", 0, 0.8186, 0.25]], "relaxed_in": "r²SCAN+rVV10", "before_relaxation": {"source": "a guess, made by putting other elements into another crystal's structure, and relaxing or resizing it with learned potentials", "space_group": "Cmcm", "cell": {"a": 4.179, "b": 23.29, "c": 4.13}, "sites": [["Pa", "4c", 0, 0.0664, 0.25], ["O", "4c", 0, 0.5668, 0.25], ["O", "4c", 0, 0.9685, 0.25], ["I", "4c", 0, 0.8284, 0.25]]}}, "values": {"formation_energy_eV_per_atom": -3.11, "energy_above_hull_meV_per_atom": 0, "cohesive_energy_eV_per_atom": 6.61, "band_gap_eV": 1.73, "gap_is_direct": false, "least_direct_gap_eV": 1.87, "density_g_per_cm3": 6.87, "volume_Å3_per_atom": 23.56, "magnetic_order": "none", "formation_energy_with_spin_orbit_eV_per_atom": -3.133, "band_gap_with_spin_orbit_eV": 1.55, "least_direct_gap_with_spin_orbit_eV": 1.69, "dimensions_of_bonding": 2, "is_polar": false, "nearest_neighbours_Å": {"Pa–O": 2.09, "Pa–I": 3.19}, "neighbours": {"Pa": "5 O (2 at 2.09, 2 at 2.21 and 1 at 2.30 Å) and 2 I at 3.19 Å [PaO₅I₂ pentagonal bipyramid]", "O1": "2 Pa at 2.09 Å (179° apart)", "O2": "3 Pa (2 at 2.21 and 1 at 2.30 Å)", "I": "2 Pa at 3.19 Å (80° apart)"}, "shortest_distances_of_other_pairs_Å": {"Pa–Pa": 3.73}, "lowest_mixture_of_other_formulas": [{"formula": "Pa2O5", "space_group": "R-3m", "share_of_atoms": 0.583, "formation_energy_eV_per_atom": -3.888, "structure_is_from": "our own calculations"}, {"formula": "PaOI3", "space_group": "C2/m", "share_of_atoms": 0.417, "formation_energy_eV_per_atom": -1.892, "structure_is_by_analogy": true}], "energy_above_that_mixture_meV_per_atom": -54}, "notes_on_the_results": {"notes": ["DFT reaches this structure both by itself and after a learned potential has taken the relaxation's first steps. No distortion of lower symmetry was looked for, except any that an order of spins or orbitals brings, so the crystal may be unstable against one.", "Through its 5 O and 2 I, Pa shares edges with 4 Pa, and corners with 2 Pa.", "The strongest bonds, judged by their lengths, form layers, and the shortest contact between those is I–I at 4.21 Å.", "No moments survive from a start with parallel spins.", "The band gap is indirect, from a point near k = (0, 1, 0.33) to the zone-boundary point k = (0.5, 0.5, 0). The least direct gap lies at Γ. Here k is in the reciprocal axes of the conventional cell."]}, "run_times": {"relaxation_and_ground_state": ["The learned potential PET-MAD, first guess at the structure, which DFT may not use (8 atoms): 15 s on 4 vCPUs (AMD EPYC).", "r²SCAN+rVV10 single point, 3 runs (8 atoms): from 8 s (30 k-points) to 12 s (42 k-points, spin-polarised) on 4 vCPUs (Intel Xeon), summing to 32 s.", "r²SCAN+rVV10 relaxation, 3 runs (8 atoms): from 13 s (30 k-points, 6 steps) to 20 s (42 k-points, 8 steps) on 4 vCPUs (AMD EPYC), summing to 47 s.", "r²SCAN+rVV10 relaxation (8 atoms, 243 k-points, 2 steps): 9 s on 16 vCPUs (AMD EPYC).", "r²SCAN+rVV10 single point with band energies, 2 runs (8 atoms, 42 k-points): 13 s (bands at 34 k-points) and 19 s (bands at 88 k-points) on 4 vCPUs (AMD EPYC).", "r²SCAN+rVV10+SOC single point with band energies, 2 runs (8 atoms, 30 k-points): 7 s (bands at 12 k-points) and 13 s (with a search for the band edges over many further k-points) on 16 vCPUs (AMD EPYC).", "Together these used 16 vCPU-minutes."]}}